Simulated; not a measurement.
{"formula": "C12H14CdI2N2", "space_group": "C2/c", "property": "point defect", "of": {"defect": "C vacancy", "site": ["C", "8f", 0.2233, 0.2642, 0.8173]}, "method": {"name": "r²SCAN+rVV10 supercell at one k-point, searched from several starting structures in PBEsol, corrected for its size, and set against HSE06's band edges", "program": "VASP 6.6.1, with our DFT code for the band edges and the permittivity, and pydefect 0.10.1 for the correction"}, "notes": ["Only the nearest neighbours are listed, so longer bonds may be left out.", "The remaining notes are on the crystal's structure and ground state.", "In a crystal of molecules, the gap in r²SCAN+rVV10 was typically 35 to 45% narrower than by G₀W₀ in our tests."], "caution": "Some of these results are doubtful; see the notes after them.", "structure": {"cell": {"a": 25.111, "b": 4.888, "c": 13.505, "beta": 115.91}, "sites": [["N", "8f", 0.0704, 0.2254, 0.2086], ["H", "8f", 0.0518, 0.2555, 0.1254], ["H", "8f", 0.0789, 0.4127, 0.2454], ["H", "8f", 0.0892, 0.1829, 0.5981], ["H", "8f", 0.1662, 0.2742, 0.3987], ["H", "8f", 0.1783, 0.4755, 0.6631], ["H", "8f", 0.2375, 0.1077, 0.1548], ["H", "8f", 0.2438, 0.4846, 0.0369], ["Cd", "4e", 0, 1.03, 0.25], ["C", "8f", 0.1229, 0.0635, 0.2447], ["C", "8f", 0.1258, 0.1479, 0.6783], ["C", "8f", 0.1695, 0.1103, 0.3476], ["C", "8f", 0.1762, 0.3109, 0.7149], ["C", "8f", 0.2197, 0.0529, 0.8831], ["C", "8f", 0.2233, 0.2642, 0.8173], ["I", "8f", 0.0604, 0.3338, 0.9249]], "relaxed_in": "r²SCAN+rVV10", "starting_structure": "a measured one from the Crystallography Open Database"}, "values": {"stable_charges": null, "transition_levels": null, "formation_energy_with_fermi_level_at_valence_band_top_eV": null, "formation_energy_with_fermi_level_in_mid_gap_eV": null}, "ground_state": {"method": "r²SCAN+rVV10", "program": "our DFT code", "energy_above_hull_meV_per_atom": 132, "magnetic_order": "none"}, "notes_on_the_results": {"notes": ["Charges from +2 to −2 were calculated, in a supercell of 124 atoms whose images lie 9.8 Å apart. There, at one mean-value k-point, away from Γ, VASP relaxed eleven defect structures with PBEsol, and then, with r²SCAN+rVV10, the best at each charge that the defect held. A relaxation stops, often at its first step in the second functional, once it is predicted to gain under 4 meV more in the first or 8 meV in the second, and that gain is counted. One that runs out of steps may have up to 50 meV left. The size correction (after Kumagai and Oba) uses a static permittivity of 4.0 to 5.2 by axis. Of two sites it is on the one that is lowest at a charge of 0, by 0.05 eV in PBEsol. Its other charges were started only there, and on another site its levels may differ. Of the six sites that C has, only three were calculated.", "The band edges are HSE06's, by our DFT code, 4.3 eV apart. Aligned by the mean electrostatic potential, HSE06's valence-band top lies 0.38 eV below r²SCAN+rVV10's, and its conduction-band bottom 0.32 eV above r²SCAN+rVV10's, whose gap is 3.63 eV with the supercell's settings. These values leave out spin–orbit coupling, which hardly changes the ground state's gap. Unless it is said below, a deep level stays put while those edges move, so its depth changes by that edge's shift.", "The defect's levels aren't settled, since at a charge of +2 and −2 the whole cell rearranged.", "The study goes on without counting those runs of the defect, so none of the numbers below is settled. That leaves no calculated state at a charge of +2 and −2, though one there may be stable. It may lie far lower, so any formation energy below may be far too high, and any charge beyond those that were calculated is a guess. As the Fermi level rises through the gap, the defect's charge goes from +1 to 0, then −1. (+1/0) lies 0.22 eV above the valence-band top and 4.11 eV below the conduction-band bottom. (0/−1) lies 4.11 eV above the valence-band top and 0.22 eV below the conduction-band bottom.", "At a charge of 0, one H atom nearby moves 1.7 Å, into the empty site, and then has 1 C at 1.10 Å, while one other H atom moves 1.2 Å towards the site, and 3 atoms have between them formed 1 C–H bond of 1.10 Å and 1 C–C bond of 1.49 Å. At a charge of −1, with one unpaired electron and 49% of the atoms' spin on one Cd, one H atom nearby moves 1.6 Å, into the empty site, and then has 1 C at 1.10 Å, while one other H atom moves 1.5 Å towards the site, and 3 atoms have between them formed 1 C–H bond of 1.10 Å and 1 C–C bond of 1.49 Å. At a charge of +1, with one unpaired electron and 61% of the atoms' spin on two C, one H atom nearby moves 1.8 Å, into the empty site, and then has 1 C at 1.10 Å, while one other H atom moves 1.2 Å towards the site, and 3 atoms have between them formed 1 C–H bond of 1.10 Å and 1 C–C bond of 1.50 Å.", "Formation energy, not settled: 0.78 eV with the Fermi level in mid-gap (0.56 eV at the valence-band top and 0.56 eV at the conduction-band bottom), with a chemical potential, counted from the element at 0 K, of 0.00 eV for C, in equilibrium with elemental C, solid CH₄ from the Materials Project, solid Cd(NH₃)₂I₂ (structure by analogy) and solid CdI₂ from the Materials Project. By these energies the crystal can't form from H₂, I₂ and N₂ at 1000 K and 1 bar (−0.71 eV for H, −1.06 eV for I and −1.03 eV for N), so, of the growths that its competing phases allow, the one that needs the least of those gases is taken, whether or not it is the best. These energies put the crystal 132 meV per atom above its competing phases of other formulas, so it is taken as level with them, which narrows the chemical potentials' range or fixes them.", "At a charge of −1 the defect can capture a hole from the valence-band top, which frees 4.11 eV. Its luminescence isn't settled, since its level (0/−1) turns on whether one of its orbitals moves with a band edge, which is in doubt, so these numbers are only for information. The atoms then move, by 8.5 amu^½ Å in mass-weighted distance, and give 0.84 eV to phonons, so the emission peaks at 3.26 eV. Of that relaxation, 0.14 eV is the correction for the cell's size, mostly for the ions' polarisation beyond it. The motion and its forces are only those within the cell. By the forces that set off that motion, the phonons' mean energy is 45 meV, and so the Huang–Rhys factor is 19. That makes the band 0.46 eV wide at half its height in the cold, and 0.55 eV at 300 K. The two states' parabolas cross 3.2 eV up, which is the classical barrier to capture without light. Any error in HSE06's gap passes into these energies.", "At a charge of +2 and −2 at least one starting structure didn't settle, or rearranged the whole cell, and is left out. It didn't settle on every site, so a lower one may have been missed.", "These further numbers aren't settled. States at a charge of +2 and −2 aren't counted, since the whole cell rearranged. If they are counted, then by r²SCAN+rVV10's own states, at +2, +1, 0, −1 and −2, the uncounted state at a charge of +2 misses being stable by 0.56 eV, and the uncounted state at a charge of −2 misses being stable by 1.06 eV."], "on_the_method": {"known_error": "This sort of defect wasn't checked systematically, but donors' levels deeper than 0.1 eV were 0.4 eV from measured ones on average, and anion vacancies' 0.6 eV; formation energies were 0.5 eV off for Schottky and Frenkel pairs, nearly all in halides, and a like calculation of neutral oxygen vacancies was 0.8 eV off."}}, "run_times": {"this_property": ["Our DFT code, r²SCAN single point, 2 runs (62 atoms): 8 s (15 k-points) and 39 s (60 k-points) on 16 vCPUs (Intel Xeon).", "Our DFT code, r²SCAN single point with band energies, 3 runs (62 atoms): from 19 s (36 k-points, bands at 4 k-points) to 30 s (15 k-points, bands at 33 k-points) on 16 vCPUs (Intel Xeon), summing to 76 s.", "Our DFT code, HSE06 single point with band energies (62 atoms, 10 k-points, bands at 3 k-points): 3.3 min on 32 vCPUs (Intel Xeon).", "Our DFT code, r²SCAN DFPT Γ-point phonons, permittivity and Born charges with their ground state (62 atoms, 15 k-points, further k-points of its own for the field's response): 7.2 min on 16 vCPUs (Intel Xeon).", "pydefect, finite-size charge corrections, 15 runs: 2 to 3 s each on 4 vCPUs, summing to 34 s.", "Its runs, timed or not, include those on the perfect crystal, and any on an element, but not those behind its hull of competing phases."]}}